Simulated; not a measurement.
{"formula": "Fe4NiPd15", "space_group": "P4/mmm", "property": "Bader charges", "method": {"name": "r²SCAN, with Bader's analysis of the density", "program": "our DFT code", "known_error": "In our tests on over 100 crystals, our DFT code's and VASP's mean charges of an element differed by 0.01 e in the median, and by about 0.3 e at most, in perchlorates, where our DFT code's match a calculation with all the electrons."}, "notes": ["Sites are numbered by element in the order of the structure's list, and are given only where an element's atoms differ by 0.05 e or more.", "A Bader charge is not an oxidation state: in a salt it's usually smaller, and in an alloy it also counts how the atoms share the space.", "Our own script averages the atoms' charges, and gives any maximum of the density on a bond between two like atoms of a non-metal or metalloid to those atoms.", "Electrons between the atoms, as in an electride, count as an atom's unless the density has a maximum there.", "The remaining notes are on the crystal's structure and ground state.", "r²SCAN puts the magnetic metals Cr, Fe and Co too low in energy beside many of their compounds, so one that has been made can seem unstable, most of all where that element is among its competing phases.", "r²SCAN can give a metal moments that are too large, or that the real one lacks, and can choose the wrong order."], "structure": {"cell": {"a": 3.856, "c": 19.247}, "sites": [["Fe", "2g", 0, 0, 0.1968], ["Fe", "2g", 0, 0, 0.3994], ["Ni", "1a", 0, 0, 0], ["Pd", "1c", 0.5, 0.5, 0], ["Pd", "2e", 0, 0.5, 0.5], ["Pd", "2h", 0.5, 0.5, 0.1996], ["Pd", "2h", 0.5, 0.5, 0.3997], ["Pd", "4i", 0, 0.5, 0.1001], ["Pd", "4i", 0, 0.5, 0.2995]], "relaxed_in": "r²SCAN", "starting_structure": "a calculated one from the Alexandria database"}, "values": {"mean_charges_e": {"Fe": 0.85, "Ni": 0.39, "Pd": -0.25}, "charges_of_unlike_sites_e": {"Pd1": -0.18, "Pd2": -0.28, "Pd3": -0.27, "Pd4": -0.28, "Pd5": -0.21, "Pd6": -0.27}, "mean_basin_volumes_Å3": {"Fe": 10.7, "Ni": 11.4, "Pd": 15.5}}, "ground_state": {"method": "r²SCAN", "program": "our DFT code", "energy_above_hull_meV_per_atom": 28, "magnetic_order": "ferromagnetic"}, "run_times": {"this_property": ["Our DFT code, r²SCAN single point with Bader charges, with its SCF unconverged (20 atoms, 864 k-points, spin-polarised): 15 min on 16 vCPUs (Intel Xeon).", "Our DFT code, r²SCAN single point with Bader charges (20 atoms, 864 k-points, spin-polarised): 13 min on 32 vCPUs (AMD EPYC).", "Together these used 11 vCPU-hours."]}}